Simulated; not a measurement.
{"formula": "BiTeO4", "space_group": "C2", "property": "self-trapping of a carrier as a small polaron", "of": {"carrier": "hole"}, "method": {"name": "r²SCAN supercell at one k-point, searched from several distortions in PBEsol, with the carrier's self-interaction avoided by taking its energy from an orbital of the distorted, neutral cell and its forces from a run with a twentieth of it, and corrected for the cell's size", "program": "VASP 6.6.1, with our DFT code for the permittivities, and pydefect 0.10.1 for the correction", "known_error": "In 34 cases in oxides and halides, of which only three were free holes, it agreed with measurement on whether a carrier traps itself."}, "notes": ["The values leave out spin–orbit coupling.", "The remaining notes are on the crystal's structure and ground state.", "With spin–orbit coupling a gap in r²SCAN is usually too narrow, so it needn't be nearer the real one than the gap without."], "caution": "Some of these results are doubtful; see the notes after them.", "values": {"trapping_energy_eV": null}, "structure": {"cell": {"a": 12.788, "b": 5.608, "c": 10.306, "beta": 114.56}, "sites": [["Bi", "2a", 0, 0, 0], ["Bi", "2b", 0, 0.0673, 0.5], ["Bi", "4c", 0.2251, 0.5085, 0.0986], ["Te", "4c", -0.0006, 0.552, 0.2493], ["Te", "4c", 0.2328, 0.6301, 0.6354], ["O", "4c", 0.0685, 0.767, 0.4058], ["O", "4c", 0.0784, 0.331, 0.9065], ["O", "4c", 0.1003, 0.6675, 0.1662], ["O", "4c", 0.0989, 0.3019, 0.3584], ["O", "4c", 0.1033, 0.7924, 0.874], ["O", "4c", 0.111, 0.4527, 0.6699], ["O", "4c", 0.1833, 0.9416, 0.6541], ["O", "4c", 0.1849, 0.148, 0.1585]], "relaxed_in": "r²SCAN", "starting_structure": "a calculated one from the Alexandria database"}, "ground_state": {"method": "r²SCAN", "program": "our DFT code", "energy_above_hull_meV_per_atom": 0, "magnetic_order": "none"}, "notes_on_the_results": {"notes": ["The supercell has 72 atoms, and its images lie 10.3 Å apart. In that cell, at one mean-value k-point, away from Γ, VASP relaxed four starting distortions with PBEsol, and then with r²SCAN the two lowest that stayed localised. In r²SCAN, at that k-point, the undistorted cell's highest filled orbital is 75% on O, 17% on Bi and 8% on Te, counting only what lies within spheres about the atoms. The hole's level is the energy of the highest filled orbital of the distorted, neutral cell.", "The numbers below aren't settled, and the hole may not be trapped at all, since it is spread over many atoms, and bound only by the correction for the cell's size.", "The hole traps itself, and gains 0.19 eV over a free one at the valence-band top. Its level lies 0.72 eV above that edge, and the distortion costs 0.53 eV of that. In this small cell the hole is on the verge of spreading out, so these numbers are for the lowest-energy structure in which it stayed localised. The true polaron may be a little wider, with a slightly different energy, and its level's depth is less certain than usual.", "21% of its orbital is on one O, with 20% in all on two more O and 16% in all on two Bi, up to 4.6 Å away. The first O's bond to Te, of 1.94 Å, lengthens by 0.03 Å, and its 2 bonds to Bi, of 2.41 to 2.49 Å, lengthen by 0.05 Å.", "These energies already include pydefect's correction for the cell's small size, mostly for the ions' polarisation beyond it. It lowers the hole's energy by 0.27 eV and deepens its level by 0.52 eV, but those parts depend on the supercell, and only the totals belong to the crystal. The correction uses a high-frequency permittivity of 5.0 to 5.8 by axis, and a static permittivity of 24 to 67 by axis.", "Other starting structures left the hole on a single O of another site (one with 2 Bi and 1 Te neighbours), 0.07 eV higher (too little to tell which is truly lower).", "Hopping barrier: not settled, since the carrier's equivalent sites lie too far apart for this cell.", "Another form of this crystal is 4 meV per atom lower, so this one may be unstable to a distortion that this supercell can't hold.", "The remaining notes are on the crystal's structure and ground state.", "Without spin–orbit coupling, a wide gap in r²SCAN of an oxide of Bi is typically within about 10% of the measured edge of absorption."]}, "run_times": {"this_property": ["Our DFT code, r²SCAN single point (24 atoms, 30 k-points): 22 s on 4 vCPUs (AMD EPYC).", "Our DFT code, r²SCAN DFPT Γ-point phonons, permittivity and Born charges with their ground state (24 atoms, 30 k-points, further k-points of its own for the field's response): 97 s on 16 vCPUs (AMD EPYC).", "pydefect, finite-size charge corrections, 6 runs: 4 to 6 s each on 4 vCPUs (AMD EPYC), summing to 31 s."]}}